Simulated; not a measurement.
{"formula": "Tl4AtBr3", "space_group": "Cmmm", "property": "effective masses", "method": {"name": "r²SCAN+rVV10 without spin–orbit coupling or phonons, as the bare bands' conductivity masses, averaged over each edge's carriers at 300 K", "program": "The DFT code and BoltzTraP2 26.3.1", "known_error": "Without spin–orbit coupling, masses in compounds of Tl, Pb, Bi, Po or At can be far off, and in our tests on two lead chalcogenides were about four times the measured ones or more."}, "notes": ["A carrier's mass is the harmonic mean over directions.", "The distance to the next band is the least at one k-point, among the states within 0.1 eV of the edge.", "Spin–orbit coupling on its heavy atoms can change the masses markedly.", "The remaining notes are on the crystal's structure and ground state.", "Nearly all the compounds of At from which the hull is built are copies of like elements' compounds, so a missing competing phase is likelier than usual.", "Spin–orbit coupling, left out unless a result names it, is strong in At. In our r²SCAN tests it raised four astatides' formation energies by 0.2 eV per At atom, lowered KAtF₄'s by as much, and narrowed the astatides' gaps by up to 0.9 eV.", "Without spin–orbit coupling, the gap in r²SCAN+rVV10 of a halide of Tl or Pb is typically about 10% too narrow.", "With spin–orbit coupling a gap in r²SCAN+rVV10 is usually too narrow, so it needn't be nearer the real one than the gap without."], "structure": {"cell": {"a": 9.446, "b": 13.449, "c": 4.782}, "sites": [["Tl", "4g", 0.234, 0, 0], ["Tl", "4j", 0, 0.2424, 0.5], ["At", "2c", 0.5, 0, 0.5], ["Br", "2d", 0, 0, 0.5], ["Br", "4e", 0.25, 0.25, 0]], "relaxed_in": "r²SCAN+rVV10", "starting_structure": "a guess, made by putting other elements into another crystal's structure, with its cell estimated from like compounds, by learned potentials and a fit to DFT's volumes"}, "values": {"electron_mass_mₑ": 0.34, "electron_masses_by_direction_mₑ": {"along b": 0.32, "along c": 0.34, "along a": 0.35}, "electron_density_of_states_mass_mₑ": 0.49, "effective_density_of_conduction_states_at_300_K_per_cm3": 8.5e+18, "conduction_bottom_at": "Γ", "distance_to_the_next_conduction_band_eV": 0.09, "hole_mass_mₑ": 0.38, "hole_masses_by_direction_mₑ": {"along c": 0.28, "along a": 0.34, "along b": 0.7}, "hole_density_of_states_mass_mₑ": 0.44, "effective_density_of_valence_states_at_300_K_per_cm3": 7.3e+18, "valence_top_at": "Γ", "distance_to_the_next_valence_band_eV": 0.09}, "ground_state": {"method": "r²SCAN+rVV10", "program": "dft", "energy_above_hull_meV_per_atom": 39, "magnetic_order": "none"}, "run_times": {"this_property": ["r²SCAN+rVV10 single point with band energies (8 atoms, 32 k-points, bands at 42 k-points): 14 s on 4 vCPUs (AMD EPYC).", "r²SCAN+rVV10 single point with band energies, 5 runs (8 atoms, 32 k-points): from 7 s (bands at 136 k-points) to 29 s (bands at 320 k-points) on 16 vCPUs, summing to 77 s.", "BoltzTraP2, band interpolation and Boltzmann transport (8 atoms, 4 bands, 540 irreducible k-points): 12 s on 4 vCPUs (Intel Xeon).", "Together these used 22 vCPU-minutes."]}}